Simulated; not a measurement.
{"series": "Fluorite oxides with 2 Y on cation sites and 1 anion vacancy, in a cell of 32 formula units, as a (111) film at -3% strain", "what_changes": "the host", "about": "These values are gathered from the members' own records, and the series may have further members that aren't given here. A pair of members is compared in the methods that have both. The methods disagree on it if two put it in opposite orders, each by more than any stated margin, and it's otherwise too close to tell if one is within that margin. Signs are counted likewise. A percentage is null where the mean size is within the margin. Agreement between methods doesn't show that they're right.", "quantities": [{"quantity": "the tetragonal (P4₂/nmc) phase's energy over that of the polar phase in the film's named orientation, in meV per formula unit"}, {"quantity": "the best-oriented polar phase's energy over that of the polar phase in the film's named orientation, in meV per formula unit"}, {"quantity": "the polar phase's gap, in eV", "methods_and_checks": ["DFT, from structures that the learned potential PET-MAD proposed. Each semilocal functional has its own relaxations, and any other method is a single point on those of r²SCAN+rVV10. A film is a bulk cell, strained from its own composition's stress-free polar phase. The gap counts a defect's level. The nearest checks against measurements follow. The HSE06 gap, against a film of Hf0.5Zr0.5O2: 6% too high on 1 value (mark 10%). This met our marks."], "members": [{"member": "Hf0.5Zr0.5O2", "r²SCAN+rVV10": 3.77, "r²SCAN": 3.86, "PBEsol": 3.36, "LDA": 3.32, "HSE06": 4.87}, {"member": "HfO2", "r²SCAN+rVV10": 3.74, "r²SCAN": 3.85, "PBEsol": 3.34, "LDA": 3.28, "HSE06": 4.85}, {"member": "ZrO2", "note": "The polar phase isn't kept in LDA.", "r²SCAN+rVV10": 3.7, "r²SCAN": 3.79, "PBEsol": 3.3, "HSE06": 4.79}], "agreement": {"margin": 0.03, "all methods": {"on_each_member's_sign": {"agree": 3, "disagree": 0}, "on_each_pair's_order": {"agree": 2, "disagree": 0, "too_close_to_tell": 1}}, "r²SCAN against r²SCAN+rVV10": {"on_each_member's_sign": {"agree": 3, "disagree": 0}, "on_each_pair's_order": {"agree": 2, "disagree": 0, "too_close_to_tell": 1}, "mean_difference": 0.0967, "mean_absolute_difference_as_percent_of_the_mean_size": 2.6, "mean_absolute_difference_in_changes_between_members_as_percent_of_their_mean_size": 28.6}, "PBEsol against r²SCAN+rVV10": {"on_each_member's_sign": {"agree": 3, "disagree": 0}, "on_each_pair's_order": {"agree": 2, "disagree": 0, "too_close_to_tell": 1}, "mean_difference": -0.403, "mean_absolute_difference_as_percent_of_the_mean_size": 10.8, "mean_absolute_difference_in_changes_between_members_as_percent_of_their_mean_size": 14.3}, "HSE06 against r²SCAN+rVV10": {"on_each_member's_sign": {"agree": 3, "disagree": 0}, "on_each_pair's_order": {"agree": 2, "disagree": 0, "too_close_to_tell": 1}, "mean_absolute_difference_as_percent_of_the_mean_size": 29.4, "mean_absolute_difference_in_changes_between_members_as_percent_of_their_mean_size": 28.6}, "LDA against r²SCAN+rVV10": {"on_each_member's_sign": {"agree": 2, "disagree": 0}, "on_each_pair's_order": {"agree": 0, "disagree": 0, "too_close_to_tell": 1}, "mean_difference": -0.455, "mean_absolute_difference_as_percent_of_the_mean_size": 12.1, "mean_absolute_difference_in_changes_between_members_as_percent_of_their_mean_size": null}}}, {"quantity": "the barrier to uniform reversal by the tetragonal structure, in meV per formula unit"}, {"quantity": "the barrier to uniform reversal across the cation planes, in meV per formula unit"}, {"quantity": "the barrier on the lowest free path found, in meV per formula unit"}, {"quantity": "the polarisation that reverses by the tetragonal structure, in μC/cm²", "methods_and_checks": ["DFT, from structures that the learned potential PET-MAD proposed. Each semilocal functional has its own relaxations, and any other method is a single point on those of r²SCAN+rVV10. A film is a bulk cell, strained from its own composition's stress-free polar phase. The nearest checks against measurements follow, for r²SCAN+rVV10. The polarisation by the tetragonal route, against spontaneous ones inferred from Y-doped HfO2 films: 12% off on 3 values (mark 20%). This met our marks. That polarisation, against √3 times the remanent one of (111) HfO2 films with Ce, Y or Zr: 2.1 times as large on 5 values (mark 20%); the changes are 46% off; 2 of 2 go the right way. This missed our marks. A remanent value counts only the part of a film that is polar and switches."], "members": [{"member": "Hf0.5Zr0.5O2", "r²SCAN+rVV10": 52.3, "r²SCAN": 50.5, "PBEsol": 52.3, "LDA": 53.7}, {"member": "HfO2", "r²SCAN+rVV10": 52.8, "r²SCAN": 51.0, "PBEsol": 52.8, "LDA": 54.7}, {"member": "ZrO2", "note": "The polar phase isn't kept in LDA.", "r²SCAN+rVV10": 49.7, "r²SCAN": 47.5, "PBEsol": 49.9}], "agreement": {"margin": 0.3, "all methods": {"on_each_member's_sign": {"agree": 3, "disagree": 0}, "on_each_pair's_order": {"agree": 3, "disagree": 0}}, "r²SCAN against r²SCAN+rVV10": {"on_each_member's_sign": {"agree": 3, "disagree": 0}, "on_each_pair's_order": {"agree": 3, "disagree": 0}, "mean_difference": -1.93, "mean_absolute_difference_as_percent_of_the_mean_size": 3.7, "mean_absolute_difference_in_changes_between_members_as_percent_of_their_mean_size": 12.9}, "PBEsol against r²SCAN+rVV10": {"on_each_member's_sign": {"agree": 3, "disagree": 0}, "on_each_pair's_order": {"agree": 3, "disagree": 0}, "mean_difference": 0.0667, "mean_absolute_difference_as_percent_of_the_mean_size": 0.1, "mean_absolute_difference_in_changes_between_members_as_percent_of_their_mean_size": 6.5}, "LDA against r²SCAN+rVV10": {"on_each_member's_sign": {"agree": 2, "disagree": 0}, "on_each_pair's_order": {"agree": 1, "disagree": 0}, "mean_difference": 1.65, "mean_absolute_difference_as_percent_of_the_mean_size": 3.1, "mean_absolute_difference_in_changes_between_members_as_percent_of_their_mean_size": 100.0}}}, {"quantity": "the polarisation that reverses across the cation planes, in μC/cm²", "methods_and_checks": ["DFT, from structures that the learned potential PET-MAD proposed. Each semilocal functional has its own relaxations, and any other method is a single point on those of r²SCAN+rVV10. A film is a bulk cell, strained from its own composition's stress-free polar phase. The nearest checks against measurements follow, for r²SCAN+rVV10. The polarisation by the tetragonal route, against spontaneous ones inferred from Y-doped HfO2 films: 12% off on 3 values (mark 20%). This met our marks. That polarisation, against √3 times the remanent one of (111) HfO2 films with Ce, Y or Zr: 2.1 times as large on 5 values (mark 20%); the changes are 46% off; 2 of 2 go the right way. This missed our marks. A remanent value counts only the part of a film that is polar and switches."], "members": [{"member": "Hf0.5Zr0.5O2", "r²SCAN+rVV10": 65.4, "r²SCAN": 67.3, "PBEsol": 66.2, "LDA": 66.4}, {"member": "HfO2", "r²SCAN+rVV10": 66.2, "r²SCAN": 67.9, "PBEsol": 66.7, "LDA": 66.5}, {"member": "ZrO2", "note": "The polar phase isn't kept in LDA. Its own record lists a doubt. In r²SCAN, the reversed state of the route across the cation planes relaxed to a structure nearer to the tetragonal phase. In PBEsol, the reversed state of the route across the cation planes relaxed to a structure nearer to the tetragonal phase.", "r²SCAN+rVV10": 67.7}], "agreement": {"margin": 0.3, "all methods": {"on_each_member's_sign": {"agree": 2, "disagree": 0}, "on_each_pair's_order": {"agree": 0, "disagree": 0, "too_close_to_tell": 1}}, "r²SCAN against r²SCAN+rVV10": {"on_each_member's_sign": {"agree": 2, "disagree": 0}, "on_each_pair's_order": {"agree": 1, "disagree": 0}, "mean_difference": 1.8, "mean_absolute_difference_as_percent_of_the_mean_size": 2.7, "mean_absolute_difference_in_changes_between_members_as_percent_of_their_mean_size": 25.0}, "PBEsol against r²SCAN+rVV10": {"on_each_member's_sign": {"agree": 2, "disagree": 0}, "on_each_pair's_order": {"agree": 1, "disagree": 0}, "mean_difference": 0.65, "mean_absolute_difference_as_percent_of_the_mean_size": 1.0, "mean_absolute_difference_in_changes_between_members_as_percent_of_their_mean_size": 37.5}, "LDA against r²SCAN+rVV10": {"on_each_member's_sign": {"agree": 2, "disagree": 0}, "on_each_pair's_order": {"agree": 0, "disagree": 0, "too_close_to_tell": 1}, "mean_difference": 0.65, "mean_absolute_difference_as_percent_of_the_mean_size": 1.0, "mean_absolute_difference_in_changes_between_members_as_percent_of_their_mean_size": 87.5}}}]}